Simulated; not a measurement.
{"formula": "Tl2PbHgCl6", "space_group": "R3", "property": "band gap", "method": {"name": "HSE06, without phonons or spin–orbit coupling, but for the values that name the coupling", "program": "dft", "known_error": "In our tests on 150 semiconductors to which it gave 1 to 4 eV, HSE06 missed the measured gap by 0.3 eV on average, and was up to about 1 eV too narrow in ionic ones."}, "notes": ["HSE06's band edges were sought on its k-mesh, at points where the ground state's bands lie at or near their edges, and where its own levels pointed to a narrower gap. So a place that symmetry doesn't fix is usually taken from those bands, and is only rough.", "The change that spin–orbit coupling makes to the gap is from HSE06 made self-consistent with it.", "In our tests on five halides of Tl or Pb, HSE06's gap with the coupling was 0.4 to 1.0 eV narrower than the measured one.", "Coordinates of k are in the reciprocal axes of the conventional cell."], "values": {"band_gap_eV": 2.76, "gap_type": "indirect", "valence_top_at": "zone-boundary point k = (0, 0.5, 1)", "conduction_bottom_at": "zone-boundary point k = (0.5, 0, 0.5)", "least_direct_gap_eV": 3.39, "least_direct_gap_at": "near k = (0.62, −0.25, 0.47)", "band_gap_with_spin_orbit_eV": 2.61, "least_direct_gap_with_spin_orbit_eV": 3.23}, "structure": {"cell": {"a": 7.638, "c": 17.85}, "sites": [["Tl", "3a", 0, 0, 0], ["Tl", "3a", 0, 0, 0.4963], ["Pb", "3a", 0, 0, 0.7324], ["Hg", "3a", 0, 0, 0.2326], ["Cl", "9b", 0.0798, 0.332, 0.3045], ["Cl", "9b", 0.0906, 0.7283, 0.8067]], "relaxed_in": "r²SCAN+rVV10", "starting_structure": "a calculated one from the Alexandria database"}, "ground_state": {"method": "r²SCAN+rVV10", "program": "dft", "energy_above_hull_meV_per_atom": 60, "band_gap_eV": 2.15, "band_gap_with_spin_orbit_eV": 2.02, "magnetic_order": "none"}, "run_times": {"this_property": ["HSE06 single point with band energies, 3 runs (10 atoms): from 20 s (3×3×3 k-mesh, bands at 1 k-point) to 40 s (3×3×3 k-mesh, bands at 4 k-points) on 16 vCPUs (Intel Xeon), summing to 92 s.", "HSE06+SOC single point with band energies (10 atoms, 16 k-points, bands at 2 k-points): 4.9 min on 16 vCPUs (Intel Xeon).", "Together these used 1.7 vCPU-hours."]}}